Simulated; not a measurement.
{"formula": "C8H22I6N2Pb", "space_group": "P2_1/c", "property": "refractive index and optical absorption", "method": {"name": "r²SCAN+rVV10 by independent particles, moved to HSE06's gap, without excitons, local fields, phonons or spin–orbit coupling", "program": "dft", "known_error": "In our tests on 54 crystals with direct gaps over 1.2 eV, it missed the refractive index measured below the gap by 3% on average, while Abbe numbers were about a quarter too high, and absorption near the edge was often only half the measured."}, "notes": ["Local fields would lower the index and the absorption most for light polarised perpendicular to its layers. In our tests on four layered semiconductors, that index less the one within the layers was 0.2 to 0.6 too high, so a large birefringence may be half the real one, and a small one many times too small or of the wrong sign. If p, d or f levels of Pb and I form a band edge, spin–orbit coupling mixes them, which can shrink the spread between polarisations.", "The onsets share the error of HSE06's gap. In our tests on ten halides of Tl or Pb, HSE06 without spin–orbit coupling missed the measured gap by 0.3 eV on average, either way.", "In our tests on five halides of Tl or Pb, HSE06's gap with the coupling was 0.4 to 1.0 eV narrower than the measured one.", "Coordinates of k are in the reciprocal axes of the conventional cell.", "The remaining notes are on the crystal's structure and ground state.", "Without spin–orbit coupling, the gap in r²SCAN+rVV10 of a halide of Tl or Pb is typically about 10% too narrow.", "With spin–orbit coupling a gap in r²SCAN+rVV10 is usually too narrow, so it needn't be nearer the real one than the gap without."], "caution": "Some of these results are doubtful; see the notes after them.", "values": {"refractive_index_at_long_wavelengths": 1.97, "electronic_permittivity": 3.89, "refractive_index_at_589_nm": 2.08, "refractive_index_at_589_nm_by_polarisation": {"along b": 2.03, "at 18° from c": 2.06, "at 20° from a": 2.15}, "birefringence_at_long_wavelengths": 0.112, "birefringence_at_589_nm": 0.117, "abbe_number": 10, "onset_of_direct_absorption_at_1_per_μm_eV": 2.81, "onset_above_band_gap_eV": 0.01, "onset_of_direct_absorption_at_10_per_μm_eV": 3.55, "direct_absorption_at_589_nm_per_μm": 0, "efficiency_of_an_ideal_solar_cell_0.5_μm_thick_by_direct_absorption_percent": 6.4}, "structure": {"cell": {"a": 15.336, "b": 8.115, "c": 9.062, "beta": 92.04}, "sites": [["N", "4e", 0.1743, 0.0124, 0.4208], ["H", "4e", 0.126, 0.5421, 0.98], ["H", "4e", 0.1564, 0.0114, 0.3102], ["H", "4e", 0.1785, 0.1348, 0.4529], ["H", "4e", 0.2493, 0.6309, 0.1762], ["H", "4e", 0.2505, 0.7007, 0.9132], ["H", "4e", 0.2856, 0.0707, 0.6421], ["H", "4e", 0.3054, 0.514, 0.8723], ["H", "4e", 0.3854, 0.6877, 0.3558], ["H", "4e", 0.3944, 0.7401, 0.0902], ["H", "4e", 0.4035, 0.0266, 0.8303], ["H", "4e", 0.4269, 0.5349, 0.0569], ["Pb", "2a", 0, 0, 0], ["C", "4e", 0.2599, 0.5723, 0.9462], ["C", "4e", 0.2912, 0.5578, 0.1062], ["C", "4e", 0.3864, 0.6123, 0.1259], ["C", "4e", 0.4151, 0.5958, 0.2863], ["I", "4e", 0.039, 0.6777, 0.193], ["I", "4e", 0.2062, 0.0672, 0.0323], ["I", "4e", 0.4459, 0.1302, 0.1754]], "relaxed_in": "r²SCAN+rVV10", "starting_structure": "a measured one from the Crystallography Open Database"}, "ground_state": {"method": "r²SCAN+rVV10", "program": "dft", "energy_above_hull_meV_per_atom": 59, "magnetic_order": "none"}, "notes_on_the_results": {"notes": ["Every transition is moved up by 0.32 eV, which makes the least direct gap 2.80 eV, as in HSE06. That is also its band gap.", "The transition across r²SCAN+rVV10's least direct gap, at the zone-boundary point k = (0.5, 0, 0), is allowed: its Kane energy 2|p|²/m is 1.79 eV, as a mean over polarisations.", "Some polarisation reaches 1 per μm at 2.80 eV, and at 3.48 eV all of them do, a spread of 0.68 eV. The first polarisation lies along b and the last perpendicular to the bc plane, 90° apart.", "Up to 10 eV, the mean ε₂, smoothed by 0.1 eV, has peaks of 5.8 at 4.3 eV and 5.1 at 7.3 eV.", "Sunlight (AM1.5G) offers 3.1 mA/cm² above the band gap of 2.80 eV, of which a film 500 nm thick on a mirror, with no reflection at its front, absorbs 2.8. With only the radiative loss of a perfect absorber with that gap, a film's efficiency would be 6.4%.", "Spin–orbit coupling, which is left out, narrows the least direct gap by 0.76 eV, and may move the onsets by as much. The absorption at 589 nm could then be much stronger. The Abbe number would be lower, with the edge so near to blue light. A solar cell's efficiency could be far from this one.", "The remaining notes are on the crystal's structure and ground state.", "The ground state's band edges weren't searched for again with spin–orbit coupling, so its gap with that may be too wide."]}, "run_times": {"this_property": ["HSE06 single point with band energies (78 atoms, 4 k-points, bands at 6 k-points): 45 s on 32 vCPUs (AMD EPYC).", "r²SCAN+rVV10 single point with independent-particle optics (78 atoms, 18 k-points, 417 bands, k·p interpolation between the k-points): 86 s on 16 vCPUs (AMD EPYC).", "r²SCAN+rVV10 single point with independent-particle optics (78 atoms, 18 k-points, 1 k-point for the optics, 111 empty bands): 60 s on 16 vCPUs (AMD EPYC).", "Together these used 63 vCPU-minutes."]}}